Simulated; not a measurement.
{"formula": "GdCuO3", "space_group": "R-3c", "property": "Raman spectrum", "method": {"name": "harmonic modes at Γ, from force constants by displacements in r²SCAN", "program": "The DFT code, with our own scripts for the modes and their symmetries", "known_error": "In our tests on 11 magnets with a gap, ten of them with a U, half of 62 measured Raman lines were met within 1.2%, and nine in ten within 3.8%."}, "notes": ["Only a few kinds of bond are examined in naming a mode's motion, so it may also stretch others.", "The magnetic order has less symmetry than the atoms, and the modes are averaged over its domains, so any splitting that it causes is left out.", "Scattering by magnons is left out.", "The remaining notes are on the crystal's structure and ground state.", "r²SCAN can choose the wrong magnetic order, or give one to a crystal that really has none."], "caution": "Some of these results are doubtful; see the notes after them.", "structure": {"cell": {"a": 5.44, "c": 12.682}, "sites": [["Gd", "6a", 0, 0, 0.25], ["Cu", "6b", 0, 0, 0], ["O", "18e", 0.4195, 0, 0.25]], "relaxed_in": "r²SCAN", "starting_structure": "a calculated one from the Alexandria database"}, "values": {"lines_allowed_by_symmetry": 5, "strongest_line_cm-1": null, "strongest_line_percent_of_area": null, "strongest_line_efficiency_1e-9_per_cm_per_sr": null, "total_efficiency_1e-9_per_cm_per_sr": null, "lines": [{"frequency_cm-1": 42, "symmetry": "Eg", "kinetic_energy_and_motion": "O 59%, Gd 41%"}, {"frequency_cm-1": 196, "symmetry": "Eg", "kinetic_energy_and_motion": "Gd 59%, O 41%"}, {"frequency_cm-1": 363, "symmetry": "A1g", "kinetic_energy_and_motion": "O 100%"}, {"frequency_cm-1": 445, "symmetry": "Eg", "kinetic_energy_and_motion": "O 100%; stretches Cu–O"}, {"frequency_cm-1": 485, "symmetry": "Eg", "kinetic_energy_and_motion": "O 100%; stretches Cu–O"}], "optical_modes_by_where_symmetry_allows_them": {"Raman": "A1g + 4Eg", "infrared": "3A2u + 5Eu", "neither Raman nor infrared": "2A1u + 3A2g"}}, "ground_state": {"method": "r²SCAN", "program": "dft", "energy_above_hull_meV_per_atom": 44, "magnetic_order": "antiferromagnetic"}, "notes_on_the_results": {"notes": ["Those differ slightly, which adds to the error of any difference between the runs, and can by itself fail a check.", "The lines' areas aren't calculated. The DFT code gives a magnet's only in a GGA, and in PBEsol without a U this one has no gap, or almost none.", "A separate calculation of its harmonic spectrum, by frozen waves, found no imaginary mode at its own wavevectors.", "The remaining notes are on the crystal's structure and ground state.", "Another structure of this formula, one built by analogy in space group Pnma, lies 16 meV per atom below the crystal.", "Without a U, the gap in r²SCAN of a compound with moments on an open d shell can be several times too narrow."]}, "run_times": {"this_property": ["r²SCAN finite-difference Γ-point phonons with their ground state (10 atoms, 6×6×6 k-mesh, spin-polarised): 11 min on 16 vCPUs (AMD EPYC).", "r²SCAN finite-difference Γ-point phonons with their ground state (10 atoms, 1,024 k-points, spin-polarised): 11 min on 16 vCPUs (AMD EPYC).", "PBEsol single point (10 atoms, 108 k-points, spin-polarised): 12 s on 4 vCPUs (AMD EPYC).", "Together these used 5.8 vCPU-hours."]}}